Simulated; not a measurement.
{"title": "Electromigration barriers: the Si adatom on ZrSi(001)", "crystal": {"formula": "ZrSi", "structure": "CrB type", "space group": "Cmcm (63)", "r²SCAN conventional cell's edges in Å, and its angles": [3.769, 9.945, 3.76, 90.0, 90.0, 90.0]}, "face": "An ideal cut, bare and relaxed, with no search for a reconstruction or segregation. It has Si and Zr outermost.", "method": "Plane-wave PAW DFT, in a periodic slab of 60 atoms, 9.5 Å thick, with its lowest layers held, about 15 Å of vacuum and a dipole correction, at the perfect crystal's lattice at 0 K, with no spin–orbit coupling or zero-point energy. The learned potential PET-MAD proposed the starting structures, and gives none of the values. Structures and vibrations are r²SCAN's, without spin, with 0.25 eV of Gaussian smearing and k-points about 0.21 Å⁻¹ apart. Energies are single points on an interpolated mesh that is twice as fine, extrapolated from 0.15 eV of smearing to none, each with a search for lower electronic and magnetic states at 0.32 Å⁻¹. PBEsol and RPBE take those structures, scaled to their own volumes of the crystal. The smooth cutoff's middle is 360 eV in r²SCAN and 360 eV in the others.", "lab_check": "This method missed its lab check. The main method differed from 11 measured barriers of a metal's own adatom, on faces of Al, Cu, Ir, Rh and W, by 22% on average (9 too high), and gave no value for 1 more. Our limit for passing is 20%. Vacancies, formation energies and compounds' faces are unchecked.", "our_tests": "In r²SCAN, on pure metals, larger slabs moved 47 defects' easiest barriers on average by 5% of their mean size (0.29 eV at most, and 8 by over 10%), their formation energies by 10% (0.22 eV, and 22), and 39 activation energies by 4% (0.28 eV, and 7). Denser k-points moved barriers and activation energies by under 1% on average, and δD's prefactor by up to twofold. Compounds' faces weren't tested so. A search can miss a lower form or route. ", "about": "As this defect travels it carries 1 Si atom with it. A migration barrier is the highest saddle of the lowest route found on which the defect advances without end, over the lowest form that has the same atoms, which needn't lie on that route. How much it carries depends on its number too, so the activation energy adds its formation energy, with atoms taken from or given to the bulk. That is an effective energy at 300 °C, with the chemical potentials that the bulk's single defects set at the exact composition. δD is its number per area in equilibrium, with its vibrations' entropy, times its diffusion coefficient and an atom's volume, on a terrace with no steps or thermal expansion. Neither δD nor the activation energy is given where it forms for under 0.15 eV in this slab, since a face with so cheap a defect wouldn't stay as it was cut. Rates are from classical harmonic transition-state theory, with the forms in equilibrium with each other, and are poor for barriers under about 0.15 eV. All methods use r²SCAN's vibrations of all the free atoms, in which any mode under 0.9 THz counts as that, but for a saddle's unstable one. Diffusion is that of a walk on the listed hops. A hop with no prefactor of its own takes that of r²SCAN's limiting one, and a form with no vibrations of its own takes the entropy of r²SCAN's lowest. The walk's count of parallel paths can be threefold off. The temperatures stand for a working chip, an accelerated test and the hottest step in making its wiring, at zero pressure. The current's force isn't calculated here. Lengths are in Å, volumes in Å³, charges in e and moments in μB. Bader charges are rough, and are left out where the program found their basins unstable.", "search": {"about": "The potential tried the extra atom's hops, alone and in exchange with a neighbour. The defect could have at most two further misplaced atoms or empty sites, within about 5 Å, and no deeper than 1.6 Å. That width left out its displaced neighbours. A second search, from another seed, went on from the first. It sought no saddle over 7 eV. r²SCAN screened the likely hops by single points, and refined the lowest routes by climbing-image elastic bands.", "on the potential": {"forms": 5, "elastic bands": 46}, "in r²SCAN": {"single points": 8, "relaxations": 3, "elastic bands": 3}}, "effective formation energy of its lowest form, eV": {"r²SCAN": -0.6, "RPBE": -0.6}, "supercell": [[9.4224, 4.9724, 0.0], [0.0, 9.9448, 0.0], [0.0, 0.0, 24.0]], "top layers of the clean face, in r²SCAN": {"Si": {"mean Bader charge": -1.21}, "Zr": {"mean Bader charge": 1.3}}, "forms, with energies over each method's lowest": [{"form": 1, "energy, eV": {"r²SCAN": 0.0, "PBEsol": 0.0, "RPBE": 0.0}, "in r²SCAN": {"parts": [{"part": "Si adatom", "height over the top": 0.92, "straight beneath": "Zr, 2.9 down", "neighbours": {"Si": "2 at 2.35", "Zr": "2 at 2.83, 1 at 2.90, 1 at 3.13"}, "Bader charge": -0.74}], "structure": {"elements, in order": "Si15Zr15Si16Zr15", "positions": [[1.8845, 10.72, 6.5], [3.769, 4.1972, 8.3801], [1.8845, 10.72, 10.2602], [3.769, 5.7476, 6.5], [5.6534, 9.1696, 8.3801], [3.769, 5.7476, 10.2602], [5.6534, 10.72, 6.5], [7.5379, 4.1972, 8.3801], [5.6534, 10.72, 10.2602], [7.5379, 5.7476, 6.5], [0.0, 4.1972, 8.3801], [7.5379, 5.7476, 10.2602], [0.0, 5.7476, 6.5], [1.8845, 9.1696, 8.3801], [0.0, 5.7476, 10.2602], [1.8845, 3.5291, 6.5], [3.769, 11.3881, 8.3801], [1.8845, 3.5291, 10.2602], [3.769, 8.5015, 6.5], [5.6534, 6.4157, 8.3801], [3.769, 8.5015, 10.2602], [5.6534, 3.5291, 6.5], [7.5379, 11.3881, 8.3801], [5.6534, 3.5291, 10.2602], [7.5379, 8.5015, 6.5], [0.0, 1.4433, 8.3801], [7.5379, 8.5015, 10.2602], [0.0, 8.5015, 6.5], [1.8845, 6.4157, 8.3801], [0.0, 8.5015, 10.2602], [3.7775, 4.1906, 12.1468], [1.8845, 10.6557, 13.9972], [3.8454, 4.3125, 16.0251], [5.652, 9.1667, 12.1558], [3.7582, 5.7368, 14.0135], [5.6345, 9.2984, 15.9899], [7.5394, 4.1944, 12.1557], [5.6162, 10.7181, 14.0516], [7.5569, 4.326, 15.99], [-0.0086, 4.1907, 12.1467], [7.5752, 5.7456, 14.0516], [-0.0761, 4.3128, 16.0249], [1.8845, 9.1463, 12.1372], [0.0107, 5.7366, 14.0134], [1.8843, 9.2263, 15.9541], [1.8845, 3.3649, 16.8978], [3.7658, 11.367, 12.1457], [1.8845, 3.5223, 14.0062], [3.6674, 11.3819, 15.8468], [5.6579, 6.4001, 12.1606], [3.766, 8.4814, 14.0537], [5.6518, 6.3981, 15.779], [7.5334, 11.3724, 12.1607], [5.6499, 3.5341, 14.0832], [7.5396, 11.3705, 15.7789], [0.0032, 1.4222, 12.1458], [7.5414, 8.5064, 14.0832], [0.1016, 1.4373, 15.8467], [1.8845, 6.4048, 12.1376], [0.003, 8.4813, 14.0537], [1.8845, 6.3002, 15.8245]]}}}, {"form": 2, "energy, eV": {"r²SCAN": 1.22, "PBEsol": 1.19, "RPBE": 1.1}, "in r²SCAN": {"parts": [{"part": "Si adatom", "height over the top": 0.72, "straight beneath": "Zr, 2.7 down", "neighbours": {"Si": "1 at 2.37", "Zr": "1 at 2.76, 2 at 2.83, 1 at 3.04"}}], "dumbbell": "Si and Si share Si's site, 3.35 Å apart.", "other atoms far off any site, with that distance": [["Si", 1.96]]}}, {"form": 3, "energy, eV": {"r²SCAN": 1.39, "PBEsol": 1.54, "RPBE": 1.29}, "in r²SCAN": {"parts": [{"part": "Si adatom", "height over the top": 1.68, "straight beneath": "Si, 3.6 down", "neighbours": {"Si": "1 at 2.32", "Zr": "2 at 2.65"}}]}}], "hops, with energies likewise": [{"hop": 1, "from form": 2, "to form": 1, "moves": ["Si goes 1.87 Å, from off the sites to Si's site"], "saddle, eV": {"r²SCAN": 1.24, "PBEsol": 1.16, "RPBE": 1.09}, "r²SCAN Vineyard prefactor from form 1, THz": 73.0}, {"hop": 2, "from form": 1, "to form": 3, "moves": ["Si goes 2.64 Å"], "saddle, eV": {"r²SCAN": 1.73, "PBEsol": 1.71, "RPBE": 1.56}}, {"hop": 3, "from form": 3, "to form": 1, "moves": ["Si goes 3.18 Å"], "saddle, eV": {"r²SCAN": 2.13, "PBEsol": 2.2, "RPBE": 1.93}, "r²SCAN Vineyard prefactor from form 1, THz": 17.0}], "directions": {"along [100]": {"the hops in one period of r²SCAN's route, each in some orientation and sense": [1, 1], "limiting hop": {"r²SCAN": 1, "PBEsol": 1, "RPBE": 1}, "migration barrier, eV": {"r²SCAN": 1.24, "PBEsol": 1.16, "RPBE": 1.09, "spread": "0.14 eV, or 12% of their mean size"}, "rates": {"r²SCAN unstable mode, i THz": 2.4, "r²SCAN Vineyard prefactor from form 1, in the fixed cell, THz": 73.0, "log10 of the passages over one such saddle each way, per second, over the number of defects in the lowest form": {"100 °C": {"r²SCAN": -2.8, "PBEsol": -1.8, "RPBE": -0.9, "spread": 1.9}, "300 °C": {"r²SCAN": 3.0, "PBEsol": 3.7, "RPBE": 4.3, "spread": 1.3}, "400 °C": {"r²SCAN": 4.6, "PBEsol": 5.2, "RPBE": 5.7, "spread": 1.1}}}, "log10 of the defect's own diffusion coefficient at 300 °C, in cm²/s": {"r²SCAN": -12.2, "PBEsol": -11.5, "RPBE": -10.9}, "limiting saddle, in r²SCAN": {"moving atoms": [{"element": "Si", "off the straight line": 0.05, "neighbours": {"Si": "1 at 2.51, 1 at 3.02", "Zr": "2 at 2.73, 1 at 2.80"}, "Bader charge": -0.85}], "structure": {"elements, in order": "Si15Zr15Si16Zr15", "positions": [[1.8845, 10.72, 6.5], [3.769, 4.1972, 8.3801], [1.8845, 10.72, 10.2602], [3.769, 5.7476, 6.5], [5.6534, 9.1696, 8.3801], [3.769, 5.7476, 10.2602], [5.6534, 10.72, 6.5], [7.5379, 4.1972, 8.3801], [5.6534, 10.72, 10.2602], [7.5379, 5.7476, 6.5], [0.0, 4.1972, 8.3801], [7.5379, 5.7476, 10.2602], [0.0, 5.7476, 6.5], [1.8845, 9.1696, 8.3801], [0.0, 5.7476, 10.2602], [1.8845, 3.5291, 6.5], [3.769, 11.3881, 8.3801], [1.8845, 3.5291, 10.2602], [3.769, 8.5015, 6.5], [5.6534, 6.4157, 8.3801], [3.769, 8.5015, 10.2602], [5.6534, 3.5291, 6.5], [7.5379, 11.3881, 8.3801], [5.6534, 3.5291, 10.2602], [7.5379, 8.5015, 6.5], [0.0, 1.4433, 8.3801], [7.5379, 8.5015, 10.2602], [0.0, 8.5015, 6.5], [1.8845, 6.4157, 8.3801], [0.0, 8.5015, 10.2602], [3.7723, 4.1777, 12.1501], [1.8866, 10.6474, 14.1249], [3.7626, 4.2738, 15.9649], [5.6797, 9.1707, 12.1394], [3.7421, 5.6973, 14.0278], [5.7275, 9.2391, 16.0379], [7.5066, 4.1996, 12.1369], [5.6924, 10.6945, 14.0447], [7.5584, 4.266, 16.0364], [0.0032, 4.1801, 12.1499], [7.4814, 5.7153, 14.055], [0.0331, 4.3068, 15.9722], [1.8877, 9.1828, 12.1585], [0.0362, 5.7108, 14.0293], [0.5377, 8.7774, 16.5899], [3.5462, 8.5652, 16.7102], [3.7724, 11.3746, 12.1607], [1.8882, 3.5035, 14.053], [5.6456, 6.4007, 12.1535], [3.803, 8.4951, 13.9619], [5.5381, 6.4281, 15.8714], [7.5439, 11.3709, 12.1525], [5.6569, 3.5052, 14.083], [7.6264, 11.3905, 15.8451], [-0.0035, 1.4227, 12.1763], [7.5442, 8.4865, 14.0773], [-0.0636, 1.3839, 15.8099], [1.8884, 6.4007, 12.1482], [-0.0415, 8.4808, 13.9405], [1.9089, 6.4377, 15.9036], [3.8209, 11.253, 15.8297]]}}}, "across [100]": {"the hops in one period of r²SCAN's route, each in some orientation and sense": [3, 2], "limiting hop": {"r²SCAN": 3, "PBEsol": 3, "RPBE": 3}, "migration barrier, eV": {"r²SCAN": 2.13, "PBEsol": 2.2, "RPBE": 1.93, "spread": "0.26 eV, or 13% of their mean size"}, "rates": {"r²SCAN unstable mode, i THz": 4.0, "r²SCAN Vineyard prefactor from form 1, in the fixed cell, THz": 17.0, "log10 of the passages over one such saddle each way, per second, over the number of defects in the lowest form": {"100 °C": {"r²SCAN": -15.6, "PBEsol": -16.5, "RPBE": -12.9, "spread": 3.6}, "300 °C": {"r²SCAN": -5.5, "PBEsol": -6.1, "RPBE": -3.8, "spread": 2.3}, "400 °C": {"r²SCAN": -2.7, "PBEsol": -3.2, "RPBE": -1.3, "spread": 1.9}}}, "log10 of the defect's own diffusion coefficient at 300 °C, in cm²/s": {"r²SCAN": -19.8, "PBEsol": -20.4, "RPBE": -18.1}, "limiting saddle, in r²SCAN": {"moving atoms": [{"element": "Si", "off the straight line": 0.45, "neighbours": {"Si": "1 at 2.24, 1 at 3.50", "Zr": "1 at 2.70"}, "Bader charge": -0.18}], "structure": {"elements, in order": "Si15Zr15Si16Zr15", "positions": [[1.8845, 10.72, 6.5], [3.769, 4.1972, 8.3801], [1.8845, 10.72, 10.2602], [3.769, 5.7476, 6.5], [5.6534, 9.1696, 8.3801], [3.769, 5.7476, 10.2602], [5.6534, 10.72, 6.5], [7.5379, 4.1972, 8.3801], [5.6534, 10.72, 10.2602], [7.5379, 5.7476, 6.5], [0.0, 4.1972, 8.3801], [7.5379, 5.7476, 10.2602], [0.0, 5.7476, 6.5], [1.8845, 9.1696, 8.3801], [0.0, 5.7476, 10.2602], [1.8845, 3.5291, 6.5], [3.769, 11.3881, 8.3801], [1.8845, 3.5291, 10.2602], [3.769, 8.5015, 6.5], [5.6534, 6.4157, 8.3801], [3.769, 8.5015, 10.2602], [5.6534, 3.5291, 6.5], [7.5379, 11.3881, 8.3801], [5.6534, 3.5291, 10.2602], [7.5379, 8.5015, 6.5], [0.0, 1.4433, 8.3801], [7.5379, 8.5015, 10.2602], [0.0, 8.5015, 6.5], [1.8845, 6.4157, 8.3801], [0.0, 8.5015, 10.2602], [3.7694, 4.1828, 12.1539], [1.8975, 10.7212, 14.0167], [3.778, 4.3192, 15.9778], [5.6572, 9.1617, 12.1499], [3.7678, 5.7366, 14.0288], [5.6432, 9.2893, 15.9957], [7.5264, 4.1952, 12.1448], [5.6428, 10.7022, 14.0335], [7.549, 4.3207, 15.9807], [-0.0013, 4.1849, 12.1517], [7.5548, 5.7426, 14.0367], [-0.0009, 4.3214, 15.9752], [1.889, 9.1579, 12.1506], [0.0021, 5.7347, 14.0272], [1.7749, 9.1471, 15.9056], [2.7073, -0.0867, 17.8142], [3.7777, 11.3712, 12.1364], [1.8802, 3.5336, 14.0621], [3.759, 11.3643, 15.8393], [5.6534, 6.3976, 12.159], [3.7701, 8.4948, 14.0555], [5.6541, 6.3814, 15.7922], [7.5366, 11.367, 12.1502], [5.6552, 3.5323, 14.0703], [7.5276, 11.3497, 15.786], [-0.0008, 1.425, 12.1476], [7.5376, 8.502, 14.0713], [0.0323, 1.4022, 15.8136], [1.8849, 6.3934, 12.1516], [-0.021, 8.4884, 14.0325], [1.8911, 6.357, 15.8194]]}}}}, "for reference, copper's adatom on (111), calculated alike": {"migration barrier, eV": {"r²SCAN": 0.05, "PBEsol": 0.05, "RPBE": 0.05}, "activation energy, with its formation, eV": {"r²SCAN": 0.94, "PBEsol": 0.99, "RPBE": 0.75}}, "doubts": ["Some of these results are doubtful; see the notes after them."], "notes_on_the_results": {"doubts": ["In r²SCAN the Si adatom on (001) forms for under 0.15 eV, so in equilibrium this face wouldn't stay as it was cut."]}, "run_times": ["r²SCAN relaxation of the crystal, and its stresses in each functional, in the DFT code (4 atoms): 122 s on 16 vCPUs (AMD EPYC).", "r²SCAN relaxation of the clean face in the DFT code (12 atoms): 10 s on 16 vCPUs (AMD EPYC).", "r²SCAN relaxation, 4 runs (60 to 61 atoms): 9 to 13 s each on one H100.", "r²SCAN single point, with a search for lower electronic states, in the DFT code, 7 runs (60 to 61 atoms): 15 to 22 s each on one H100.", "PBEsol single point, with a search for lower electronic states, in the DFT code, 7 runs (60 to 61 atoms): 12 to 19 s each on one H100.", "RPBE single point, with a search for lower electronic states, in the DFT code, 7 runs (60 to 61 atoms): 13 to 25 s each on one H100.", "r²SCAN vibrations in the DFT code (60 atoms): 26 s on one H100.", "search for forms and paths on a learned potential, 2 runs (61 atoms): 233 to 275 s each on 16 vCPUs (AMD EPYC).", "r²SCAN single points on proposed structures in the DFT code, 3 runs (61 atoms): 12 to 19 s each on one H100.", "r²SCAN climbing-image elastic band in the DFT code, 3 runs (61 atoms): 21 to 33 s each on one H100.", "r²SCAN vibrations, for some of the atoms, in the DFT code, 6 runs (61 atoms): 42 to 100 s each on one H100."]}